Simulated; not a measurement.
{"formula": "Si2TeSe3", "space_group": "Cm", "property": "electric field gradients and quadrupole couplings", "method": {"name": "r²SCAN+rVV10", "program": "dft", "known_error": "In our tests on 74 crystals, 83 quadrupole couplings of various elements lay typically 10% from the measured ones, and within 25% four times in five, though small ones can be far off."}, "notes": ["The gradients are for atoms at rest. Vzz is the tensor's principal value of largest size. A site's number counts its element's sites in the structure's order.", "Spin–orbit coupling is left out, which can move the gradients at and beside Te. In our tests it moved some heavy elements' by next to nothing, and Bi's in Bi₂Se₃ by over half.", "The remaining notes are on the crystal's structure and ground state.", "The gap in r²SCAN+rVV10 is typically 20 to 30% too narrow, by our tests."], "caution": "Some of these results are doubtful; see the notes after them.", "structure": {"cell": {"a": 11.356, "b": 5.985, "c": 6.254, "beta": 122.02}, "sites": [["Si", "4b", 0, 0.2455, 0], ["Te", "2a", 0.3642, 0, 0.6309], ["Se", "2a", 0.1269, 0, 0.9208], ["Se", "2a", 0.6197, 0, 0.3191], ["Se", "2a", 0.88, 0, 0.0957]], "relaxed_in": "r²SCAN+rVV10", "starting_structure": "a calculated one from the Open Quantum Materials Database"}, "values": {"sites": {"Si": {"Vzz_1e21_V_per_m2": -0.41, "asymmetry": 0.82}, "Te": {"Vzz_1e21_V_per_m2": -56.4, "asymmetry": 0.41}, "Se1": {"Vzz_1e21_V_per_m2": -32.1, "asymmetry": 0.48, "Vzz_axis": "at 89° to its shortest bond (to Si)"}, "Se2": {"Vzz_1e21_V_per_m2": -32.2, "asymmetry": 0.55, "Vzz_axis": "at 90° to its shortest bond (to Si)"}, "Se3": {"Vzz_1e21_V_per_m2": -31.8, "asymmetry": 0.49, "Vzz_axis": "at 88° to its shortest bond (to Si)"}}}, "ground_state": {"method": "r²SCAN+rVV10", "program": "dft", "energy_above_hull_meV_per_atom": 30, "magnetic_order": "none"}, "notes_on_the_results": {"notes": ["By Löwdin's projections, Se1's p orbital along the axis of Vzz holds 1.77 electrons, and the two across it 1.32 each on average; Se2's p orbital along the axis of Vzz holds 1.77 electrons, and the two across it 1.33 each on average; Se3's p orbital along the axis of Vzz holds 1.77 electrons, and the two across it 1.32 each on average. These counts move charge from anions to cations, so they compare only between sites with like neighbours, and to about 0.03 electron. In our tests such counts followed large changes of a gradient, but not always those of about 10%.", "Where the asymmetry is near 1, Vzz's sign and axis say little."]}, "run_times": {"this_property": ["r²SCAN+rVV10 single point with electric field gradients (6 atoms, 240 k-points): 22 s on 4 vCPUs (AMD EPYC).", "r²SCAN+rVV10 single point (6 atoms, 240 k-points): 24 s on 4 vCPUs (AMD EPYC).", "Together these used 3.1 vCPU-minutes."]}}